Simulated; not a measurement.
{"formula": "CsKCeS3", "space_group": "C2/c", "property": "Bader charges", "method": {"name": "r²SCAN+rVV10, with Bader's analysis of the density", "program": "our DFT code", "known_error": "In our tests on over 100 crystals, our DFT code's and VASP's mean charges of an element differed by 0.01 e in the median, and by about 0.3 e at most, in perchlorates, where our DFT code's match a calculation with all the electrons."}, "notes": ["A Bader charge is not an oxidation state: in a salt it's usually smaller, and in an alloy it also counts how the atoms share the space.", "Our own script averages the atoms' charges, and gives any maximum of the density on a bond between two like atoms of a non-metal or metalloid to those atoms.", "The remaining notes are on the crystal's structure and ground state.", "r²SCAN leaves the 4f electron of trivalent Ce at the Fermi level, which can make an insulator a metal. A partly filled 4f shell has several states in r²SCAN, and a calculation can end in one that is up to 0.1 eV per atom above the lowest.", "The gap in r²SCAN+rVV10 is typically 20 to 30% too narrow, by our tests."], "caution": "The crystal's structure or ground state is in some doubt; see the notes after the results.", "values": {"mean_charges_e": {"Cs": 0.82, "K": 0.81, "Ce": 1.92, "S": -1.18}, "mean_basin_volumes_Å3": {"Cs": 41.6, "K": 22.3, "Ce": 20.9, "S": 39.5}}, "structure": {"cell": {"a": 7.487, "b": 15.294, "c": 7.331, "beta": 103.59}, "sites": [["Cs", "4e", 0, 0.2464, 0.25], ["K", "4e", 0, 0.9209, 0.25], ["Ce", "4e", 0, 0.5567, 0.25], ["S", "4e", 0, 0.7221, 0.25], ["S", "8f", 0.2182, 0.4524, 0.5008]], "relaxed_in": "r²SCAN+rVV10", "starting_structure": "a calculated one from the Alexandria database"}, "ground_state": {"method": "r²SCAN+rVV10", "program": "our DFT code", "energy_above_hull_meV_per_atom": 94, "magnetic_order": "none"}, "notes_on_the_results": {"notes": ["The remaining notes are on the crystal's structure and ground state.", "Its Ce comes out tetravalent, with no moment, which is doubtful in a compound without N, O, F or Cl: in our tests Ce was trivalent in all 30 such compounds that had a gap and a measured structure, though most of their formulas ask for that. So the real crystal, if it exists, may have moments on Ce, and then a narrower gap or none, whatever the method's usual error."]}, "run_times": {"this_property": ["Our DFT code, r²SCAN+rVV10 single point with Bader charges (12 atoms, 96 k-points): 15 s on 16 vCPUs (AMD EPYC)."]}}